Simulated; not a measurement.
{"formula": "GaAs", "space_group": "F-43m", "property": "an insulator's quasiparticle gap, as photoemission measures it", "method": {"name": "G₀W₀, starting from the crystal as relaxed in r²SCAN", "program": "dft", "settings": {"start": "r²SCAN"}, "as_run": ["G₀W₀ from r²SCAN, by the DFT code, on the structure that r²SCAN relaxed in the DFT code, with the screening's full dependence on frequency and without spin–orbit coupling or phonons."], "by_quantity": ["band gap, least direct gap: G₀W₀ from r²SCAN"], "in_general": "One step of many-body perturbation theory corrects a starting functional's band edges for screened exchange and correlation. Excitons, phonons and spin–orbit coupling, which usually lower absorption edges, are left out. Started from r²SCAN it averaged 0.1 eV above 24 simple solids' measured gaps, and started from HSE06 0.3, scattering by 0.2. From r²SCAN, shallow filled d levels left gaps too narrow, by 1.4 eV in CuCl and 0.5 in ZnO, probably partly because our basis is incomplete. The DFT code calculates the quasiparticle levels. Our own scripts extrapolate them in plane waves and k-points, interpolate the corrections onto the crystal's denser bands, and for heavy atoms may estimate spin–orbit coupling from its effect in r²SCAN."}, "notes": ["G₀W₀ from r²SCAN, by the DFT code, on the structure that r²SCAN relaxed in the DFT code, with the screening's full dependence on frequency and without spin–orbit coupling or phonons."], "structure": {"cell": {"a": 5.666}, "sites": [["Ga", "4a", 0, 0, 0], ["As", "4c", 0.25, 0.25, 0.25]], "relaxed_in": "r²SCAN", "starting_structure": "a measured one from the Crystallography Open Database"}, "values": {"band_gap_by_G₀W₀_from_r²SCAN_in_eV": 1.45, "least_direct_gap_by_G₀W₀_from_r²SCAN_in_eV": 1.45, "excess_of_the_least_direct_gap_over_the_band_gap_by_G₀W₀_from_r²SCAN_in_eV": 0}, "notes_on_the_results": {"notes": ["Band gap by G₀W₀: 1.45 eV, direct, at Γ.", "In r²SCAN, G₀W₀'s two edge states lie 0.96 eV apart. With bare exact exchange in place of r²SCAN's exchange and correlation they would lie 5.9 eV apart, so screening takes back 4.4 eV. The quasiparticles' weights Z are 0.78 at the top and 0.79 at the bottom.", "Convergence: 1000 k-points, with the screening and the empty bands cut off at 100 eV, give an unconverged 1.56 eV. Extrapolating the mesh, from 512 and 1000 points, changes that by +0.01 eV. Extrapolating the basis, by runs with harder PAW files and cutoffs of up to 600 eV on a coarser mesh, changes it by −0.11 eV. The numerical error is about ±0.06 eV, mostly from the basis.", "Spin–orbit coupling narrows r²SCAN's gap by 0.10 eV, and with its effect on each edge G₀W₀ would give about 1.35 eV."], "on_the_method": {"caveats": ["The numerical error is about ±0.06 eV, mostly from the basis."], "uncertainty_of_the_calculation": {"band gap": "0.06 eV"}}}, "run_times": {"this_calculation": ["G₀W₀@r²SCAN quasiparticle energies with their ground state, 6 runs (2 atoms): from 8 s (2×2×2 k-mesh, 117 bands, 100 eV screening cutoff) to 7.4 min (8×8×8 k-mesh, 117 bands, 100 eV screening cutoff) on 4 vCPUs (Intel Xeon), summing to 15 min.", "G₀W₀@r²SCAN quasiparticle energies with their ground state (2 atoms, 10×10×10 k-mesh, 117 bands, 100 eV screening cutoff): 5.0 min on 16 vCPUs (Intel Xeon).", "r²SCAN single point with band energies (2 atoms, 8×8×8 k-mesh, bands at 69 k-points): 8 s on 4 vCPUs (Intel Xeon).", "r²SCAN+SOC single point with band energies (2 atoms, 7×7×7 k-mesh, with a search for the band edges over many further k-points): 8 s on 4 vCPUs (Intel Xeon).", "Together these used 2.4 vCPU-hours."]}}